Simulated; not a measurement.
{"formula": "La7GaBi2N2", "space_group": "I4/mmm", "property": "electric field gradients and quadrupole couplings", "method": {"name": "r²SCAN+rVV10", "program": "dft", "known_error": "In our tests on 74 crystals, 83 quadrupole couplings of various elements lay typically 10% from the measured ones, and within 25% four times in five, though small ones can be far off."}, "notes": ["The gradients are for atoms at rest. Vzz is the tensor's principal value of largest size. A coupling is the size of eQVzz/h, for the isotope's tabulated quadrupole moment Q (Stone, IAEA, INDC(NDS)-0833, 2021, and for Bi arXiv:2503.19488). A site's number counts its element's sites in the structure's order. The gradients are calculated with harder PAW data than usual, which can change the gradients at elements other than Bi by about a tenth.", "Spin–orbit coupling is left out, which can move the gradients at and beside Bi. In our tests it moved some heavy elements' by next to nothing, and Bi's in Bi₂Se₃ by over half."], "caution": "Some of these results are doubtful; see the notes after them.", "values": {"sites": {"La1": {"Vzz_1e21_V_per_m2": -16.4, "asymmetry": 0.0, "isotope": "139La", "quadrupole_coupling_size_MHz": 81.6, "highest_NQR_line_MHz": 17.5}, "La2": {"Vzz_1e21_V_per_m2": -18.4, "asymmetry": 0.0, "isotope": "139La", "quadrupole_coupling_size_MHz": 91.4, "highest_NQR_line_MHz": 19.6}, "La3": {"Vzz_1e21_V_per_m2": -26.3, "asymmetry": 0.1, "isotope": "139La", "quadrupole_coupling_size_MHz": 131, "highest_NQR_line_MHz": 28.0}, "Ga": {"Vzz_1e21_V_per_m2": -1.28, "asymmetry": 0.0, "isotope": "69Ga", "quadrupole_coupling_size_MHz": 5.29, "highest_NQR_line_MHz": 2.64}, "Bi": {"Vzz_1e21_V_per_m2": -13.0, "asymmetry": 0.0, "Vzz_axis": "along c (towards a neighbouring La)", "isotope": "209Bi", "quadrupole_coupling_size_MHz": 133, "highest_NQR_line_MHz": 22.2}, "N": {"Vzz_1e21_V_per_m2": 0.43, "asymmetry": 0.0, "isotope": "14N", "quadrupole_coupling_size_MHz": 0.211, "highest_NQR_line_MHz": 0.158}}}, "structure": {"cell": {"a": 5.013, "c": 26.811}, "sites": [["La", "2a", 0, 0, 0], ["La", "4e", 0, 0, 0.1909], ["La", "8g", 0, 0.5, 0.0881], ["Ga", "2b", 0, 0, 0.5], ["Bi", "4e", 0, 0, 0.3182], ["N", "4e", 0, 0, 0.0998]], "relaxed_in": "r²SCAN+rVV10", "starting_structure": "a calculated one from the Alexandria database"}, "ground_state": {"method": "r²SCAN+rVV10", "program": "dft", "energy_above_hull_meV_per_atom": 19, "magnetic_order": "none"}, "notes_on_the_results": {"notes": ["By Löwdin's projections, Bi's p orbital along the axis of Vzz holds 1.31 electrons, and the two across it 1.28 each on average. These counts move charge from anions to cations, so they compare only between sites with like neighbours, and to about 0.03 electron. In our tests an imbalance of under 0.2 electron followed the gradient poorly.", "At La1, La2, La3, Ga and N, a coarser mesh of k-points may change the gradient by up to a quarter, or by 0.04 × 10²¹ V/m² where it is small."]}, "run_times": {"this_property": ["r²SCAN+rVV10 single point with electric field gradients (12 atoms, 675 k-points, 800 eV cutoff): 76 s on 16 vCPUs (AMD EPYC).", "r²SCAN+rVV10 single point with electric field gradients (12 atoms, 256 k-points, 800 eV cutoff): 3.6 min on 4 vCPUs (AMD EPYC).", "r²SCAN+rVV10 single point (12 atoms, 256 k-points): 45 s on 4 vCPUs (AMD EPYC).", "Together these used 38 vCPU-minutes."]}}